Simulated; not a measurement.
{"formula": "Tl2CuAsO4", "space_group": "P2_1", "property": "band gap", "method": {"name": "HSE06, without phonons or spin–orbit coupling, but for the values that name the coupling", "program": "dft", "known_error": "In our tests on 80 compounds of Cu or Ag, HSE06 missed the measured gap by 0.35 eV on average, and was usually too narrow."}, "notes": ["HSE06's band edges were sought on its k-mesh, at points where the ground state's bands lie at or near their edges, and where its own levels pointed to a narrower gap. So a place that symmetry doesn't fix is usually taken from those bands, and is only rough.", "The change that spin–orbit coupling makes to the gap is from HSE06 made self-consistent with it.", "Coordinates of k are in the reciprocal axes of the conventional cell.", "The remaining notes are on the crystal's structure and ground state.", "r²SCAN binds monovalent Cu in oxides too weakly against divalent Cu and the metal, by about 0.1 eV for each Cu atom in our test against measurement. So it makes Cu₂O unstable against CuO and Cu, though the real one is stable."], "caution": "The crystal's structure or ground state is in some doubt; see the notes after the results.", "values": {"band_gap_eV": 2.88, "gap_type": "indirect", "valence_top_at": "Γ", "conduction_bottom_at": "near k = (0.5, 0.37, −0.5)", "least_direct_gap_eV": 3.26, "least_direct_gap_at": "near k = (0.5, 0.3, −0.5)", "band_gap_with_spin_orbit_eV": 2.74, "least_direct_gap_with_spin_orbit_eV": 3.14}, "structure": {"cell": {"a": 6.283, "b": 5.243, "c": 8.672, "beta": 98.08}, "sites": [["Tl", "2a", 0.1749, -0.0332, 0.1708], ["Tl", "2a", 0.2778, 0.5, 0.5023], ["Cu", "2a", 0.4001, 0.3792, 0.9934], ["As", "2a", 0.2153, 1.003, 0.7658], ["O", "2a", 0.0415, 0.8876, 0.8799], ["O", "2a", 0.1301, 0.959, 0.5751], ["O", "2a", 0.2384, 0.3286, 0.7997], ["O", "2a", 0.5323, 0.3781, 0.1952]], "relaxed_in": "r²SCAN", "starting_structure": "a calculated one from the Materials Project"}, "ground_state": {"method": "r²SCAN", "program": "dft", "energy_above_hull_meV_per_atom": 29, "band_gap_eV": 1.95, "band_gap_with_spin_orbit_eV": 1.83, "magnetic_order": "none"}, "notes_on_the_results": {"notes": ["The remaining notes are on the crystal's structure and ground state.", "The crystal's relaxation moved far from the starting structure.", "Another structure of this formula, one from the Materials Project in space group P2_1/c, lies 11 meV per atom below the crystal."]}, "run_times": {"this_property": ["HSE06 single point with band energies, 2 runs (16 atoms): 19 s (18 k-points, bands at 3 k-points) and 28 s (36 k-points, bands at 4 k-points) on 16 vCPUs (AMD EPYC).", "HSE06+SOC single point with band energies (16 atoms, 18 k-points, bands at 3 k-points): 72 s on 32 vCPUs (AMD EPYC).", "Together these used 51 vCPU-minutes."]}}